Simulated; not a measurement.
{"formula": "Ni9IrGa2", "space_group": "P4/mmm", "property": "magnetocrystalline anisotropy and orbital moments", "method": {"name": "r²SCAN with spin–orbit coupling, in the projected form, by second variation, summed by tetrahedra, without the spins' canting", "program": "dft", "known_error": "On 20 ferromagnetic metals in our tests, given their measured structures and orders, it had the measured easy direction for 16 and the anisotropy constant within a factor of two for 10, but another order can reverse its sign. r²SCAN has no unique form for spins that can tilt. On 60 random magnets with small cells, in the DFT code but with smearing, older PAW data and coarser k-meshes, the spin–orbit part in its multicollinear form, which we trust less, differed from the projected form's by a median of 21%, and had the other sign for 6."}, "notes": ["The anisotropy field is 2K/M, the magnetic hardness is √(K/μ₀M²), and the bound on the energy product is for a coercivity as large as that field.", "With so heavy an element, second variation can be a third off a self-consistent result.", "The anisotropy is for 0 K, and includes the dipolar energy. We haven't tested the orbital moments against measurements.", "An element's sites are numbered as they come in the structure.", "The remaining notes are on the crystal's structure and ground state.", "The magnetic orders were compared without spin–orbit coupling, which is strong on Ir, and can change which is lowest.", "r²SCAN can give a metal moments that are too large, or that the real one lacks, and can choose the wrong order."], "values": {"anisotropy_constant_MJ_per_m3": 3.39, "anisotropy_energy_meV_per_magnetic_atom": 0.36, "easy_axis": "c", "direction_is_clear_of_the_k_point_error": true, "anisotropy_field_T": 19, "magnetic_hardness_parameter": 4.51, "bound_on_the_energy_product_kJ_per_m3": 42, "spin_magnetisation_T": 0.46, "orbital_moments_μB": {"spins along c": {"Ni1": 0.049, "Ni2": 0.019, "Ni3": 0.018, "Ni4": 0.041, "Ir": 0.119}, "spins along a": {"Ni1": 0.05, "Ni2": 0.016, "Ni3": 0.033, "Ni4": 0.031, "Ir": 0.165}}}, "structure": {"cell": {"a": 3.568, "c": 10.627}, "sites": [["Ni", "1a", 0, 0, 0], ["Ni", "2e", 0, 0.5, 0.5], ["Ni", "2g", 0, 0, 0.3343], ["Ni", "4i", 0, 0.5, 0.1687], ["Ir", "1c", 0.5, 0.5, 0], ["Ga", "2h", 0.5, 0.5, 0.3367]], "relaxed_in": "r²SCAN", "starting_structure": "a calculated one from the Alexandria database"}, "ground_state": {"method": "r²SCAN", "program": "dft", "energy_above_hull_meV_per_atom": 17, "magnetic_order": "ferromagnetic"}, "notes_on_the_results": {"notes": ["Spin–orbit coupling is added to the collinear state by second variation. In r²SCAN the spin moments within atomic spheres are Ni1 0.72, Ni2 0.35, Ni3 0.48, Ni4 0.66, Ir 0.81 μB. The magnetic atoms are taken to be those of Ni1, Ni3, Ni4 and Ir.", "The easy axis is c. Spins at right angles to it, along a, cost 0.358 meV per magnetic atom more, so K = 3.39 MJ/m³, to within about 0.10 from the k-points and how they are summed. Within the plane, a is easier than [110] by 0.048 meV per magnetic atom.", "In meV per magnetic atom, the energy along a less that along c is made of +0.363 from spin–orbit coupling in second variation with smearing, −0.004 from removing the smearing and −0.002 from the dipolar fields between the atoms (without a sample's shape). Half the change in each element's spin–orbit energy is Ni −0.033, Ir +0.380, Ga −0.001. That splits what two elements cause together equally between them, and would add up to the first part if second order were exact.", "Orbital moments are means over a site's atoms, projected on orthogonalised (Löwdin) atomic orbitals, in second variation, and positive where parallel to the atom's spin.", "The dipolar part is summed over the spin density of the run without spin–orbit coupling. It leaves out each atom's field on itself, taking an atom to be all the points that lie nearest to it.", "In its projected form, r²SCAN sees the spin density only along the direction that is being tested, so a tilt of the spins away from that direction has no exchange field. Symmetry lets the spins cant when they lie along some of these directions. The projected form leaves out the energy of that canting, which can exceed the whole anisotropy, and reverse its sign.", "The finest k-mesh has 7,776 points. The directions' energies are summed on it by tetrahedra, which have no smearing but converge more slowly with the k-mesh. The density, the spin and orbital moments and the elements' shares have a Gaussian smearing of 0.1 eV. The PAW data and the cutoff, of 627 eV, are the defaults of the DFT code."]}, "run_times": {"this_property": ["r²SCAN single point (12 atoms, 288 k-points, spin-polarised): 82 s on 4 vCPUs (Intel Xeon).", "NumPy and SciPy, dipolar sum over the spin density: 18 s on 4 vCPUs (Intel Xeon).", "r²SCAN single point with force-theorem magnetic anisotropy, continued from the converged state, 2 runs (12 atoms, 288 k-points, spin-polarised): 13 min (2,304-point k-mesh for the non-self-consistent bands) and 29 min (7,776-point k-mesh for the non-self-consistent bands) on 4 vCPUs (Intel Xeon).", "Together these used 2.9 vCPU-hours."]}}